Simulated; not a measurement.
{"formula": "Rb3Pb2SnCl9", "space_group": "P-3m1", "property": "Mössbauer parameters", "of": {"nucleus": "119Sn"}, "method": {"name": "r²SCAN+rVV10", "program": "dft", "known_error": "In our tests its isomer shifts missed 27 measured ones by 0.12 mm/s on average, and its splittings were typically a quarter off, and too large for tin(II)."}, "notes": ["The parameters are for atoms at rest. Velocities are for the γ ray of 23.87 keV. The splitting has the sign of eQVzz, for the excited level's tabulated quadrupole moment Q of −132 mb (Stone, IAEA, INDC(NDS)-0833, 2021).", "The isomer shift is against CaSnO₃ or SnO₂, from the density at the nucleus by a straight line that is fitted to the measured shifts of 27 sites. How well it ranks similar crystals hasn't been tested.", "Spin–orbit coupling is left out, which can move the gradients at and beside Pb and Sn. In our tests it moved some heavy elements' by next to nothing, and Bi's in Bi₂Se₃ by over half.", "The remaining notes are on the crystal's structure and ground state.", "Without spin–orbit coupling, the gap in r²SCAN+rVV10 of a compound of Pb, Bi or Po can be far wider than the real one, as it is in PbTe and Bi₂Te₃.", "With spin–orbit coupling a gap in r²SCAN+rVV10 is usually too narrow, so it needn't be nearer the real one than the gap without."], "caution": "The crystal's structure or ground state is in some doubt; see the notes after the results.", "structure": {"cell": {"a": 7.867, "c": 9.748}, "sites": [["Rb", "1a", 0, 0, 0], ["Rb", "2d", "1/3", "2/3", 0.2848], ["Pb", "2d", "1/3", "2/3", 0.8252], ["Sn", "1b", 0, 0, 0.5], ["Cl", "3e", 0.5, 0, 0], ["Cl", "6i", 0.1595, 0.8405, 0.6743]], "relaxed_in": "r²SCAN+rVV10", "starting_structure": "a calculated one from the Alexandria database"}, "values": {"sites": {"Sn": {"isomer_shift_mm_per_s": 4.25, "quadrupole_splitting_mm_per_s": 0.13, "Vzz_1e21_V_per_m2": -1.61, "asymmetry": 0, "Vzz_axis": "along c"}}}, "ground_state": {"method": "r²SCAN+rVV10", "program": "dft", "energy_above_hull_meV_per_atom": 87, "magnetic_order": "none"}, "notes_on_the_results": {"notes": ["By Löwdin's projections, Sn's valence shell holds 1.91 s and 1.39 p electrons, of which the p orbital along the axis of Vzz holds 0.48 electrons, and the two across it 0.46 each on average. These counts move charge from anions to cations, so they compare only between sites with like neighbours, and to about 0.03 electron. In our tests an imbalance of under 0.2 electron followed the gradient poorly. In a few test crystals an s electron was worth about +3.6 mm/s of shift, and a p electron −0.4.", "The remaining notes are on the crystal's structure and ground state.", "The crystal's relaxation moved far from the starting structure."]}, "run_times": {"this_property": ["r²SCAN+rVV10 single point with electric field gradients (15 atoms, 100 k-points): 36 s on 4 vCPUs (Intel Xeon).", "r²SCAN+rVV10 single point (15 atoms, 100 k-points): 44 s on 4 vCPUs (Intel Xeon).", "Together these used 5.3 vCPU-minutes."]}}